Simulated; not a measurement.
{"formula": "Fe4P3", "space_group": "C2/m", "property": "relaxed structure and formation energy", "method": {"name": "r²SCAN", "program": "dft", "known_error": "On magnetic metals in our tests, it missed measured formation enthalpies by 0.08 eV per atom and volumes by 2% on average. Its competing phases and elements may have used any of our builds. Put on one zero, their energies agreed within 0.13 meV per atom in nine of ten, but about one magnetic run in fifty ended in another state."}, "notes": ["The hull is built from a list of measured and predicted phases of these elements, in the same method. Most of those were relaxed by a learned potential and then loosely by DFT, which in a few left the potential's cell as it was.", "In our tests the cohesive energies of 22 transition metals missed by 0.4 eV per atom on average, and a compound carries its elements' errors in proportion.", "The states at the Fermi level are averaged over about 0.1 eV.", "A label such as Fe1 counts that element's sites, in the structure's order.", "Our list of phases has no other structure of this formula, so none was compared.", "r²SCAN puts the magnetic metals Cr, Fe and Co too low in energy beside many of their compounds, so one that has been made can seem unstable, most of all where that element is among its competing phases. In our tests, the formation energies of CoSb, Co₂P, Zr₂Co, HfCo₂, FeGe, FeSi and Cr₃Si lay about 0.1 to 0.2 eV per atom above measured ones, but those of Pt's alloys with Cr or Fe (CrPt₃, FePt, FePt₃ and Fe₃Pt) lay about as far below.", "r²SCAN can give a metal moments that are too large, or that the real one lacks, and can choose the wrong order."], "values": {"formation_energy_eV_per_atom": -0.332, "energy_above_hull_meV_per_atom": 64, "cohesive_energy_eV_per_atom": 4.45, "band_gap_eV": 0.0, "states_at_fermi_level_per_eV_per_atom": 0.34, "unenhanced_sommerfeld_coefficient_mJ_per_K2_per_mol_of_atoms": 0.8, "density_g_per_cm3": 6.42, "volume_Å3_per_atom": 11.68, "magnetic_order": "antiferromagnetic", "kind_of_order_is_decided_in_this_method": true, "net_moment_μB_per_formula_unit": 0.0, "dimensions_of_bonding": 3, "is_polar": false, "nearest_neighbours_Å": {"Fe–P": 2.17}, "neighbours": {"Fe1": "6 P (2 at 2.27 and 4 at 2.50 Å) and 2 Fe at 2.87 Å [FeP₆ octahedron, uneven bonds, angles 77 to 103°]", "Fe2": "4 P (2 at 2.29 and 2 at 2.41 Å) and 8 Fe (4 at 2.62 and 4 at 2.63 Å)", "Fe3": "6 P (1 at 2.17, 2 at 2.26 and 3 at 2.35 Å) and 4 Fe (1 at 2.64, 1 at 2.87 and 2 at 2.88 Å) [FeP₆ octahedron, angles 75 to 102°]", "Fe4": "5 P (1 at 2.26, 2 at 2.31 and 2 at 2.40 Å) and 8 Fe at 2.63 to 3.02 Å", "Fe5": "5 P (1 at 2.24, 2 at 2.26 and 2 at 2.31 Å) and 3 Fe (2 at 2.62 and 1 at 2.64 Å)", "P1": "7 Fe at 2.17 to 2.31 Å", "P2": "8 Fe at 2.26 to 2.41 Å", "P3": "6 Fe at 2.24 to 2.50 Å"}, "lowest_mixture_of_other_formulas": [{"formula": "FeP", "space_group": "Pnma", "share_of_atoms": 0.714, "formation_energy_eV_per_atom": -0.45, "structure_is_from": "the Materials Project"}, {"formula": "Fe3P", "space_group": "I-4", "share_of_atoms": 0.286, "formation_energy_eV_per_atom": -0.264, "structure_is_from": "the Materials Project"}], "energy_above_that_mixture_meV_per_atom": 64}, "structure": {"cell": {"a": 12.466, "b": 3.101, "c": 8.584, "beta": 99.83}, "sites": [["Fe", "2a", 0, 0, 0], ["Fe", "2c", 0, 0, 0.5], ["Fe", "4i", 0.2161, 0, 0.1795], ["Fe", "4i", 0.3436, 0, 0.566], ["Fe", "4i", 0.43, 0, 0.2578], ["P", "4i", 0.0621, 0, 0.2641], ["P", "4i", 0.1818, 0, 0.6506], ["P", "4i", 0.344, 0, 0.0069]], "relaxed_in": "r²SCAN", "before_relaxation": {"source": "a guess, made by putting other elements into a known structure and scaling its cell", "space_group": "C2/m", "cell": {"a": 12.45, "b": 3.383, "c": 8.995, "beta": 103.85}, "sites": [["Fe", "2a", 0, 0, 0], ["Fe", "2c", 0, 0, 0.5], ["Fe", "4i", 0.2172, 0, 0.166], ["Fe", "4i", 0.3431, 0, 0.5498], ["Fe", "4i", 0.4322, 0, 0.2876], ["P", "4i", 0.0625, 0, 0.2733], ["P", "4i", 0.1865, 0, 0.6534], ["P", "4i", 0.3616, 0, 0.0208]]}}, "notes_on_the_results": {"notes": ["DFT reaches this structure both by itself and after a learned potential has taken the relaxation's first steps. No distortion of lower symmetry was looked for, except any that an order of spins or orbitals brings, so the crystal may be unstable against one.", "Through its 4 to 6 P, each Fe shares faces with 0 to 2 Fe, edges with 6 to 11 Fe, and corners with 10 to 15 Fe (Fe–P–Fe 122 to 153°).", "The formation energy is relative to ferromagnetic bcc Fe and black P (measured enthalpies usually start from red P or else from white P, which lies higher)."]}, "run_times": {"relaxation_and_ground_state": ["The learned potential PET-OMat, first guess at the structure, which DFT may not use (14 atoms): 7 s on 4 vCPUs (AMD EPYC).", "r²SCAN single point, 2 runs (14 atoms, spin-polarised): 12 s (81 k-points) and 14 s (60 k-points) on 4 vCPUs (AMD EPYC).", "r²SCAN single point, 75 runs: from 7 s (14 atoms, 300 k-points, light settings) to 62 s (28 atoms, 160 k-points, spin-polarised, light settings) on 16 vCPUs, summing to 26 min.", "r²SCAN relaxation, 9 runs (spin-polarised): from 12 s (14 atoms, 108 k-points, 3 steps) to 1.8 min (28 atoms, 120 k-points, 10 steps) on 16 vCPUs (AMD EPYC), summing to 6.0 min.", "r²SCAN single point (14 atoms, 300 k-points, spin-polarised, light settings): 6.2 min on 16 vCPUs (AMD EPYC).", "r²SCAN single point with band energies (28 atoms, 264 k-points, bands at 210 k-points, spin-polarised): 2.1 min on 16 vCPUs (AMD EPYC).", "Together these used 11 vCPU-hours."]}}